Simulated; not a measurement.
{"material": "amorphous SiO₂/largely crystalline HfO₂ with an oxide layer of 50% In and 50% Li", "family": "dipole layers between amorphous silica and largely crystalline hafnia", "design": {"dopant": "Li", "codopant": "In", "share": 50}, "added_cations_1e14_per_cm2": {"In": 3.63, "Li": 3.63}, "method": "Learned potentials made this structure. NEP89 quenched the two films, and PET-MAD relaxed them, and then, with every mass set to 25 u, melted the middle of the stack at 5000 K, held it at 3200 K for 4.5 ps, cooled it to 1400 K in 9 ps and then to 100 K, and relaxed it. r²SCAN at 500 eV (PAW, Γ point, dipole correction) then relaxed it for up to 12 steps, towards 0.12 eV/Å. Atoms tagged 0 stayed where the potentials put them, and those tagged 2 moved as one body. The undoped stacks' and crystalline oxides' values were calculated beforehand in the DFT code, with the same PAW files. A threshold shift is the vacuum step of a blank, which is the same stack with a layer of HfO₂, less this stack's.", "check_against_measurements": "This method missed its check: for six elements, differences between mean shifts were 0.32 V off, where 0.25 was allowed and predicting no change gives 0.44. That supports a large change's direction, and not its size. The other quantities are unchecked. No measured shift was compared for In. No measured shift was compared for Li.", "limits": "There is no silicon channel, gate metal or fixed charge, and the layer was put at the interface by hand. The potentials have no explicit long-range electrostatics. PET-MAD's energies favour large dipoles more than r²SCAN's do, so it probably exaggerates differences between layers. The slab's free faces can set its gap. The melt's height is fixed by an assumed volume for each oxide, which the added thickness mostly repeats.", "note": "This is one small glass. Its step scatters from glass to glass by 0.6 to 1.2 V, depending on the layer, so only the mean of many is a prediction. A state's shares are as the DFT code divides it among the atoms, and another division would give other shares.", "zero_of_the_shifts": "The blank only adds HfO₂ to HfO₂, which should shift nothing, yet its vacuum step lies 0.26 ± 0.05 V from that of the stack with no layer, for an unknown cause. So the zero of these shifts is unsure by about that much, and those from the blank were mostly more negative than the measured ones.", "threshold_shift_of_all_cells_V": {"mean": -0.662, "standard_error": 0.074, "cells": 127, "mean_from_the_stack_with_no_layer": -0.394}, "r2SCAN": {"vacuum_step_hafnia_less_silica_eV": 0.419, "slab_gap_eV": 2.735, "highest_filled_state_shares": {"Si": 0.0, "O": 0.95, "Hf": 0.05, "Li": 0.0, "In": 0.0}, "lowest_empty_state_shares": {"Si": 0.05, "O": 0.57, "Hf": 0.03, "Li": 0.01, "In": 0.35}, "threshold_shift_V": -1.667, "largest_force_left_eV_per_angstrom": 0.376, "dopants": {"In": {"effective_coordination_number": 4.5, "oxygen_bond_angstrom": 2.113, "share_of_its_oxygens_on_Si": 0.53, "share_of_its_oxygens_on_Hf": 0.53}, "Li": {"effective_coordination_number": 2.9, "oxygen_bond_angstrom": 1.982, "share_of_its_oxygens_on_Si": 0.56, "share_of_its_oxygens_on_Hf": 0.44}}, "Si_O_Si_bridges": 41, "oxygens_on_one_Si": 14, "O_O_bonds": 0}, "structure_from_the_learned_potentials": {"cell_angstrom": [10.5, 10.5, 28.0], "elements": "Si O O O O O O Si O Si O O Si O Si Si O O O O O O O Si O Si Si Si O Si O O Si O Si O O O Si Si O O O O O O Si Si O O O O O O Si Si O O O O O Si Si O O O O Si O Si O Si Hf O O Hf O O Hf Hf Hf O O Hf O O Hf O O O O O O Hf Hf O O Hf O O O O O O O O Hf O O Hf O O Hf Hf O O Hf O O O O O O Hf O Hf O O O Hf O O O Hf Hf Hf Hf O O O O O Hf Hf O O Li O In In In O O Li O O O In Li Li", "tags": "1110101010101110100110010101011000111110100101100001110011010011010000012111122211122211212122121112111211122212212212112221211112122121212122221111111111111111", "positions_angstrom": [[8.635, 4.012, 11.703], [1.917, 9.483, 13.152], [9.958, 7.489, 14.177], [4.388, 4.452, 6.018], [4.102, 7.2, 10.145], [7.135, 4.186, 5.951], [1.301, 1.208, 11.814], [8.097, 5.47, 6.326], [7.678, 3.019, 12.578], [2.338, 1.19, 5.762], [6.057, 1.252, 9.721], [5.652, 2.505, 7.395], [5.574, 7.563, 9.684], [6.89, 6.602, 9.841], [10.246, 6.34, 13.098], [0.326, 8.301, 8.387], [5.866, 9.177, 13.158], [5.387, 7.601, 7.996], [7.51, 8.94, 6.929], [8.092, 0.529, 15.412], [1.063, 5.492, 13.533], [2.685, 3.723, 7.73], [7.8, 0.941, 7.52], [0.934, 2.66, 11.172], [9.202, 10.196, 5.374], [6.543, 1.882, 12.47], [0.176, 9.542, 5.705], [1.639, 3.958, 13.588], [9.549, 5.746, 5.626], [4.618, 1.424, 10.511], [0.044, 7.121, 11.637], [5.148, 8.707, 5.734], [6.307, 1.23, 8.167], [0.181, 9.492, 7.319], [0.694, 10.434, 12.63], [5.202, 2.422, 11.668], [9.565, 8.231, 9.432], [2.939, 3.769, 14.519], [7.333, 5.244, 9.083], [5.132, 10.328, 5.99], [9.057, 5.285, 12.605], [1.743, 5.409, 5.79], [5.978, 4.854, 8.232], [1.929, 3.669, 11.953], [0.517, 6.892, 7.597], [3.542, 1.922, 9.415], [5.845, 5.881, 15.841], [0.481, 6.482, 6.023], [0.49, 7.967, 5.237], [2.345, 2.781, 5.305], [3.814, 0.568, 5.445], [6.065, 8.942, 10.442], [1.702, 8.487, 9.236], [9.902, 3.087, 11.338], [2.765, 4.144, 6.16], [6.256, 7.944, 6.665], [7.871, 4.306, 10.288], [7.176, 0.487, 11.906], [8.501, 5.274, 7.902], [3.929, 0.151, 11.238], [6.557, 0.323, 5.327], [7.849, 10.387, 6.258], [6.822, 9.384, 11.815], [10.475, 9.716, 11.36], [1.267, 0.123, 5.133], [1.095, 2.55, 9.547], [5.297, 0.058, 7.616], [2.272, 2.344, 8.476], [1.971, 1.234, 7.346], [5.749, 4.013, 6.841], [7.004, 6.656, 6.046], [9.643, 8.363, 11.058], [9.98, 2.19, 22.432], [2.005, 0.506, 19.091], [7.159, 4.026, 19.227], [0.531, 5.525, 18.743], [10.276, 0.168, 13.92], [3.582, 3.938, 22.859], [2.139, 7.437, 21.337], [4.73, 5.687, 22.425], [3.082, 3.911, 17.519], [9.465, 9.024, 16.836], [1.656, 7.33, 19.051], [9.978, 5.689, 22.441], [5.98, 5.688, 20.84], [6.022, 0.437, 22.806], [0.57, 1.948, 18.71], [1.939, 3.93, 19.237], [8.83, 7.44, 22.867], [5.935, 1.584, 13.941], [8.833, 0.446, 22.867], [9.956, 3.742, 18.774], [8.831, 3.938, 22.862], [4.729, 9.184, 22.431], [8.376, 0.367, 17.583], [0.729, 9.182, 20.855], [0.492, 2.928, 14.058], [8.443, 3.923, 17.428], [3.819, 9.125, 17.469], [0.773, 3.94, 22.805], [7.09, 7.429, 19.057], [4.626, 0.609, 18.68], [8.587, 3.7, 15.457], [3.257, 9.186, 21.043], [1.447, 10.42, 16.266], [4.233, 0.046, 15.223], [2.929, 7.31, 17.468], [8.509, 2.19, 21.043], [0.773, 0.439, 22.805], [7.395, 7.439, 21.334], [4.594, 3.993, 18.879], [3.582, 7.437, 22.858], [9.98, 9.188, 22.442], [5.749, 5.711, 18.822], [8.508, 9.191, 21.056], [3.254, 5.688, 21.042], [9.476, 2.032, 14.999], [0.736, 2.188, 20.85], [4.486, 2.449, 16.798], [7.079, 0.398, 19.244], [0.728, 5.692, 20.853], [3.26, 2.186, 21.048], [6.023, 3.944, 22.806], [5.802, 2.236, 18.742], [3.582, 0.435, 22.862], [5.483, 9.218, 18.772], [1.842, 5.455, 17.211], [6.745, 9.466, 17.173], [5.72, 4.891, 14.617], [7.396, 0.44, 21.339], [6.83, 5.296, 17.061], [8.507, 5.69, 21.052], [6.022, 7.434, 22.801], [0.389, 8.99, 15.374], [7.393, 3.94, 21.333], [3.102, 0.546, 17.134], [4.728, 2.187, 22.438], [1.953, 2.332, 17.205], [5.982, 2.194, 20.855], [4.528, 7.312, 18.982], [0.772, 7.44, 22.815], [5.983, 9.183, 20.848], [2.144, 3.937, 21.333], [2.145, 0.436, 21.334], [9.803, 0.424, 18.95], [9.795, 1.916, 16.937], [2.218, 9.981, 10.315], [1.817, 7.813, 15.942], [4.841, 3.077, 14.826], [8.07, 7.499, 17.129], [3.874, 10.09, 13.259], [8.208, 8.529, 11.801], [6.496, 7.351, 15.649], [2.282, 7.186, 10.669], [4.435, 5.839, 16.796], [9.37, 5.936, 17.654], [7.264, 2.181, 17.419], [6.3, 10.026, 15.159], [0.628, 9.511, 19.031], [3.321, 7.75, 8.504]]}, "structure_after_r2SCAN": {"cell_angstrom": [10.5, 10.5, 28.0], "elements": "Si O O O O O O Si O Si O O Si O Si Si O O O O O O O Si O Si Si Si O Si O O Si O Si O O O Si Si O O O O O O Si Si O O O O O O Si Si O O O O O Si Si O O O O Si O Si O Si Hf O O Hf O O Hf Hf Hf O O Hf O O Hf O O O O O O Hf Hf O O Hf O O O O O O O O Hf O O Hf O O Hf Hf O O Hf O O O O O O Hf O Hf O O O Hf O O O Hf Hf Hf Hf O O O O O Hf Hf O O Li O In In In O O Li O O O In Li Li", "tags": "1110101010101110100110010101011000111110100101100001110011010011010000012111122211122211212122121112111211122212212212112221211112122121212122221111111111111111", "positions_angstrom": [[8.594, 3.905, 11.629], [1.977, 9.15, 12.221], [9.677, 7.284, 14.17], [4.388, 4.452, 6.018], [4.097, 7.204, 10.188], [7.135, 4.186, 5.951], [1.252, 1.071, 11.633], [8.097, 5.47, 6.326], [7.772, 2.787, 12.492], [2.338, 1.19, 5.762], [6.089, 1.334, 9.716], [5.652, 2.505, 7.395], [5.554, 7.53, 9.652], [6.862, 6.556, 9.85], [10.067, 6.216, 13.057], [0.326, 8.301, 8.387], [5.735, 8.994, 12.947], [5.387, 7.601, 7.996], [7.51, 8.94, 6.929], [8.129, 0.182, 15.053], [0.878, 5.333, 13.453], [2.685, 3.723, 7.73], [7.8, 0.941, 7.52], [0.941, 2.584, 11.134], [9.202, 10.196, 5.374], [6.556, 1.738, 12.436], [0.176, 9.542, 5.705], [1.52, 3.835, 13.565], [9.549, 5.746, 5.626], [4.64, 1.471, 10.484], [-0.08, 7.065, 11.641], [5.148, 8.707, 5.734], [6.307, 1.23, 8.167], [0.181, 9.492, 7.319], [0.713, 10.188, 12.297], [5.213, 2.39, 11.712], [9.512, 8.1, 9.344], [2.774, 3.69, 14.59], [7.327, 5.216, 9.081], [5.132, 10.328, 5.99], [8.883, 5.203, 12.522], [1.743, 5.409, 5.79], [5.978, 4.854, 8.232], [1.975, 3.511, 11.977], [0.517, 6.892, 7.597], [3.563, 1.992, 9.408], [5.663, 5.718, 15.457], [0.481, 6.482, 6.023], [0.49, 7.967, 5.237], [2.345, 2.781, 5.305], [3.814, 0.568, 5.445], [6.074, 8.958, 10.254], [1.679, 8.477, 9.252], [9.942, 3.115, 11.266], [2.765, 4.144, 6.16], [6.256, 7.944, 6.665], [7.808, 4.193, 10.233], [7.146, 0.345, 11.839], [8.501, 5.274, 7.902], [4.019, 0.14, 11.109], [6.557, 0.323, 5.327], [7.849, 10.387, 6.258], [6.756, 9.268, 11.686], [10.162, 9.691, 11.198], [1.267, 0.123, 5.133], [1.084, 2.566, 9.509], [5.297, 0.058, 7.616], [2.272, 2.344, 8.476], [1.971, 1.234, 7.346], [5.749, 4.013, 6.841], [7.004, 6.656, 6.046], [9.497, 8.241, 10.97], [9.795, 2.009, 22.062], [1.876, 0.378, 18.806], [6.956, 3.826, 18.842], [0.358, 5.356, 18.379], [10.604, -0.159, 13.759], [3.397, 3.758, 22.489], [1.955, 7.256, 20.967], [4.546, 5.506, 22.055], [2.859, 3.736, 17.075], [9.284, 8.784, 16.765], [1.449, 7.17, 18.627], [9.793, 5.508, 22.071], [5.795, 5.507, 20.47], [5.837, 0.256, 22.436], [0.407, 1.784, 18.362], [1.757, 3.765, 18.827], [8.646, 7.259, 22.497], [6.013, 1.441, 13.921], [8.649, 0.265, 22.497], [9.772, 3.561, 18.449], [8.646, 3.757, 22.492], [4.544, 9.004, 22.061], [8.242, 0.168, 17.302], [0.545, 9.001, 20.485], [0.408, 2.728, 13.911], [8.256, 3.735, 17.13], [3.718, 8.926, 17.075], [0.588, 3.76, 22.435], [6.874, 7.247, 18.674], [4.459, 0.388, 18.4], [8.42, 3.526, 15.141], [3.073, 9.005, 20.673], [1.184, 10.104, 16.37], [4.062, -0.089, 14.889], [2.747, 7.141, 17.062], [8.324, 2.009, 20.673], [0.589, 0.258, 22.435], [7.21, 7.258, 20.964], [4.393, 3.826, 18.448], [3.397, 7.256, 22.488], [9.796, 9.008, 22.072], [5.53, 5.525, 18.454], [8.323, 9.01, 20.686], [3.069, 5.507, 20.672], [9.29, 1.882, 14.713], [0.552, 2.007, 20.48], [4.318, 2.201, 16.515], [6.909, 0.22, 18.884], [0.543, 5.511, 20.483], [3.076, 2.005, 20.678], [5.838, 3.763, 22.436], [5.611, 2.049, 18.369], [3.398, 0.254, 22.492], [5.316, 8.992, 18.428], [1.635, 5.306, 16.812], [6.586, 9.287, 16.838], [5.534, 4.703, 14.239], [7.211, 0.259, 20.969], [6.641, 5.124, 16.68], [8.322, 5.509, 20.682], [5.837, 7.253, 22.431], [0.158, 8.836, 15.266], [7.208, 3.76, 20.963], [2.932, 0.348, 16.944], [4.544, 2.006, 22.068], [1.767, 2.124, 16.821], [5.798, 2.013, 20.485], [4.302, 7.106, 18.626], [0.587, 7.259, 22.445], [5.798, 9.002, 20.478], [1.959, 3.756, 20.963], [1.96, 0.255, 20.964], [9.646, 0.276, 18.665], [9.604, 1.752, 16.627], [2.473, 9.874, 10.244], [1.704, 7.702, 15.49], [4.706, 2.88, 14.59], [7.876, 7.268, 16.752], [3.747, 9.803, 13.006], [8.07, 8.325, 11.724], [6.305, 7.188, 15.255], [2.25, 7.457, 10.96], [4.251, 5.698, 16.384], [9.179, 5.72, 17.302], [7.073, 1.968, 17.027], [6.18, 9.86, 14.893], [0.427, 9.311, 18.624], [3.17, 7.487, 8.618]]}, "run_times": ["melt and quench of 2 cells with the learned potential PET-MAD, 64 runs (160 atoms): 4,083 to 8,524 s each on 4 vCPUs (AMD EPYC).", "r²SCAN relaxation, 127 runs (160 atoms): 105 to 904 s each on 16 vCPUs (AMD EPYC, Intel Xeon).", "HSE06 single point, 4 runs (160 atoms): 442 to 1,433 s each on 16 vCPUs (AMD EPYC, Intel Xeon)."]}